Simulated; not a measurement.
{"molecule": "NbOBr2", "what": "How dibromooxoniobium ionises, takes up an electron and breaks into ions, in the gas", "formula": "Br2NbO", "about": "Each species is calculated as one molecule in vacuum, in its lowest form found. Molecules are chosen to fill series, and some have never been made.", "series": ["The ions of MOBr2, in the gas", "The ions of Nb(O)X2, in the gas", "The ions of NbOBrₙ, in the gas", "Ions by the loss of O from MOBr2, in the gas", "Ions by the loss of O from Nb(O)X2, in the gas", "Ions by the loss of O from NbOBrₙ, in the gas", "Ions by the loss of Br from MOBr2, in the gas", "Ions by the loss of X from Nb(O)X2, in the gas", "Ions by the loss of Br from NbOBrₙ, in the gas"], "method": {"program": "PySCF 2.15.1, with density fitting. Our own code converges most of its orbitals, by direct minimisation, moves the atoms, and does some of its sums in a faster order.", "structures": "Relaxed in ωB97X-D3(BJ) and def2-TZVP (def2-SVP on C and H past 12 atoms), with core potentials beyond Kr, and with diffuse s and p functions for an anion. Differences of its forces gave the harmonic vibrations. Hirshfeld's charges and spins rest on spherical, spin-restricted Hartree–Fock atoms in their ground configurations, with fractional fillings.", "search": "A neutral's shapes, conformers and spins were searched with the learned potential OrbMol-v2, and then with DFT. Each ion was relaxed in its likely spins, first in def2-SVP, from the neutral's structure, from forms that the potential proposed and, with up to 8 atoms, from stretched and bent ones. It's the lowest form that any start reached, even if its bonds changed. Other isomers weren't searched for, and may lie lower.", "energies": "Differences of single points on those structures, with all electrons and scalar relativity (X2C), in x2c-TZVPPall with diffuse s, p and d functions (on H, x2c-TZVPall with a diffuse s). Each electronic state is the lowest found in ωB97X-D3(BJ), and the other methods start from it. Open shells are unrestricted, and so is a singlet where that was found to lower it. The main method is ωB97M-V, whose VV10 term is added after convergence, and B2GP-PLYP is a double hybrid. Each species has the spin that is lowest in ωB97M-V, unless all three other functionals put another lower. PBE0, and r²SCAN more so, tend to spread a hole or an extra electron too widely, which makes such ions too stable. An anion counts only if it holds its electron, in ωB97M-V and at its own structure, since the energy of one that doesn't depends on the basis.", "CCSD(T)": "On BHandHLYP's determinant of the same state, in x2c-QZVPPall with diffuse s to f functions (on H, x2c-TZVPPall with diffuse s and p). The empty orbitals are cut to the natural ones with fillings over about 10⁻⁴, and MP2 adds the rest. The valence is correlated, with the outer core of groups 1 to 12 and the filled d shell of groups 13 and 14. It isn't extrapolated to a complete basis.", "shared_terms": "Every method's value includes the same spin–orbit shift, from two-component X2C with Boettger's screening, in a split-valence basis, with 30% exact and 70% non-collinear Slater exchange, whose spin part is scaled where a transition metal's spin would otherwise change. In tests that scaling itself lowered a state by up to 0.14 eV (2% of an ionisation energy), and which states had it isn't recorded. The shift can also miss much of a degenerate level's lowering, which matters most in small radicals of heavy metals. Adiabatic values and thresholds are for 0 K, with the same unscaled zero-point energies. Vertical ones have none. An affinity is positive where the anion lies below the neutral.", "neutrals_whose_search_was_refined_in_PBE0-D3(BJ)_in_dft": ["NbOBr2", "NbBr2"]}, "checks_against_measurements": ["On 24 measured vertical ionisation energies of transition metals' compounds (d⁰ and d¹⁰ halides and oxides, metallocenes and two carbonyls), ωB97M-V is off by a mean of 0.22 eV (2.3%), which passes the limit of 5% that was set beforehand, as do its trends. It had no case like this one, so this counts as unchecked.", "On 23 measured adiabatic ionisation energies of transition metals' compounds (small oxides, carbonyls, Cp compounds and three monofluorides), ωB97M-V is off by a mean of 0.22 eV (2.9%), which passes the limit of 5% that was set beforehand, as do its trends. It had no case like this one, so this counts as unchecked.", "On 36 measured adiabatic electron affinities of transition metals' compounds (mostly oxides and carbonyls, with only two halides), ωB97M-V is off by a mean of 0.20 eV (9.8%), which passes the limit of 12% that was set beforehand, as do its trends. It had no case like this one, so this counts as unchecked.", "On 14 measured vertical detachment energies (two thirds of them of metal halides' closed-shell anions), ωB97M-V is off by a mean of 0.13 eV (2.7%), but that is too few to judge. It gave no value for 1 more. Its mean signed error is -2.0%, and its largest is 0.22 eV. Its differences between related molecules are 17% off, and 5 of the 5 that are clearly not zero have the right sign. The other methods' mean errors are PBE0-D3(BJ) 11.1% on 14, r²SCAN-D4 15.0% on 14, B2GP-PLYP-D3(BJ) 5.4% on 14, CCSD(T) 1.2% on 14.", "On 16 measured thresholds of dissociative ionisation (of halomethanes, three hydrides and three carbonyls), ωB97M-V is off by a mean of 0.25 eV (2.1%), which passes the limit of 3% that was set beforehand, as do its trends. It had no case like this one, so this counts as unchecked.", "Vertical affinities and the other thresholds have no check of their own."], "check_of_the_search": "120 of these molecules, of up to 25 atoms, were drawn at random and calculated again from other starts, with twice the search. Of 63 main-group ones, 59 kept their ionisation energies and adiabatic affinity within 0.05 eV (about 0.5% of an ionisation energy), and in 1 a value changed by over 0.2 eV or only one search found the ion. Of 57 with a transition metal, 54 kept their ionisation energies and adiabatic affinity within 0.05 eV (about 0.5% of an ionisation energy), and in none a value changed by over 0.2 eV or only one search found the ion.", "check_in_a_second_code": "Psi4 1.11 repeated ωB97M-V's single points for 56 small molecules drawn at random, from its own first guess and with no search for the electronic state. Of 99 adiabatic ionisation energies and affinities, 88 agree within 0.02 eV (about 0.2% of an ionisation energy, or 1% of an affinity), and 9 differ by over 0.1 eV. In 8 of those Psi4's total energies are the higher, as they would be if it stopped in a higher state. The median difference is 0.3 meV. ", "doubts": ["Some of these results are doubtful; see the notes after them."], "ionisation": {"vertical_ionisation_energy": {"eV": {"ωB97M-V": 8.94, "PBE0-D3(BJ)": 8.83, "r²SCAN-D4": 8.71, "B2GP-PLYP-D3(BJ)": 8.65, "CCSD(T)": 8.8}, "agreement": "They agree on its sign, and span 0.29 eV (3% of ωB97M-V's).", "of_which_eV": {"spin–orbit": -0.01}}, "adiabatic_ionisation_energy": {"eV": {"ωB97M-V": 8.59, "PBE0-D3(BJ)": 8.44, "r²SCAN-D4": 8.35, "B2GP-PLYP-D3(BJ)": 8.31, "CCSD(T)": 8.48}, "agreement": "They agree on its sign, and span 0.28 eV (3% of ωB97M-V's).", "of_which_eV": {"zero-point": 0.02, "spin–orbit": 0.0}}, "the_ion's_relaxation_from_the_neutral's_structure_in_ωB97M-V_eV": -0.38, "the_orbital_that_is_emptied_in_ωB97M-V": {"percent_on": {"Nb 4d": 71, "Nb 5s": 16, "Br 4p": 6, "beyond the free atoms' filled and partly filled shells": 5}, "rms_radius_Å": 1.4, "without_that_electron_it_is_a": "singlet"}}, "attachment": {"vertical_electron_affinity": {"eV": {"ωB97M-V": 2.05, "PBE0-D3(BJ)": 2.03, "r²SCAN-D4": 1.88, "B2GP-PLYP-D3(BJ)": 1.86, "CCSD(T)": 1.93}, "agreement": "They agree on its sign, and span 0.19 eV (9% of ωB97M-V's).", "of_which_eV": {"spin–orbit": 0.0}}, "adiabatic_electron_affinity": {"eV": {"ωB97M-V": 2.34, "PBE0-D3(BJ)": 2.27, "r²SCAN-D4": 2.16, "B2GP-PLYP-D3(BJ)": 2.15, "CCSD(T)": 2.24}, "agreement": "They agree on its sign, and span 0.19 eV (8% of ωB97M-V's).", "of_which_eV": {"zero-point": 0.01, "spin–orbit": -0.01}}, "anion's_vertical_detachment_energy": {"eV": {"ωB97M-V": 2.57, "PBE0-D3(BJ)": 2.52, "r²SCAN-D4": 2.36, "B2GP-PLYP-D3(BJ)": 2.34, "CCSD(T)": 2.43}, "agreement": "They agree on its sign, and span 0.23 eV (9% of ωB97M-V's).", "of_which_eV": {"spin–orbit": -0.01}}, "the_ion's_relaxation_from_the_neutral's_structure_in_ωB97M-V_eV": -0.28, "the_extra_electron's_orbital_in_the_relaxed_anion_in_ωB97M-V": {"percent_on": {"Nb 4d": 81, "Br 4p": 15}, "rms_radius_Å": 1.6, "without_that_electron_it_is_a": "doublet"}}, "breaking": {"a_threshold_is": "The least energy that an electron has to bring, for two parts at rest in their lowest forms. An ion can appear later than that, since no barrier or rate of breaking is calculated, and attachment happens only at the molecule's resonances, which aren't calculated either. A negative threshold means that the step gives out energy. To break a bond into neutrals or an ion pair, an electron usually has to excite the molecule first, which can take several eV more than the energy given. Only the breaks that are listed were calculated, and another, such as one within a ligand or the loss of H2 or HX, may need less.", "breaks": [{"parts": [{"species": "NbBr2", "name": "niobium dibromide", "spins": {"NbBr2": "quartet", "NbBr2⁺": "triplet", "NbBr2⁻": "quintet"}, "in_ωB97M-V_eV": {"adiabatic ionisation energy": 7.92, "adiabatic electron affinity": 1.65}}, {"species": "O", "name": "oxygen atom", "spins": {"O": "triplet", "O⁺": "quartet", "O⁻": "doublet"}, "in_ωB97M-V_eV": {"adiabatic ionisation energy": 13.79, "adiabatic electron affinity": 1.47}}], "thresholds": [{"bond dissociation energy at 0 K": "NbOBr2 → NbBr2 + O", "eV": {"ωB97M-V": 7.24, "PBE0-D3(BJ)": 7.13, "r²SCAN-D4": 7.47, "B2GP-PLYP-D3(BJ)": 7.54, "CCSD(T)": 7.47}, "agreement": "They agree on its sign, and span 0.41 eV (6% of ωB97M-V's).", "of_which_eV": {"zero-point": -0.09, "spin–orbit": 0.0}}, {"dissociative ionisation": "e⁻ + NbOBr2 → NbBr2⁺ + O + 2 e⁻", "eV": {"ωB97M-V": 15.16, "PBE0-D3(BJ)": 15.01, "r²SCAN-D4": 15.28, "B2GP-PLYP-D3(BJ)": 15.37, "CCSD(T)": 15.44}, "agreement": "They agree on its sign, and span 0.43 eV (3% of ωB97M-V's).", "of_which_eV": {"zero-point": -0.08, "spin–orbit": -0.01}, "dissociation_energy_of_NbOBr2⁺_into_these_in_ωB97M-V_eV": 6.56}, {"dissociative ionisation": "e⁻ + NbOBr2 → NbBr2 + O⁺ + 2 e⁻", "eV": {"ωB97M-V": 21.02, "PBE0-D3(BJ)": 20.96, "r²SCAN-D4": 21.15, "B2GP-PLYP-D3(BJ)": 21.19, "CCSD(T)": 20.97}, "agreement": "They agree on its sign, and span 0.23 eV (1% of ωB97M-V's).", "of_which_eV": {"zero-point": -0.09, "spin–orbit": 0.0}, "dissociation_energy_of_NbOBr2⁺_into_these_in_ωB97M-V_eV": 12.43}, {"dissociative attachment": "e⁻ + NbOBr2 → NbBr2⁻ + O", "eV": {"ωB97M-V": 5.58, "PBE0-D3(BJ)": 5.44, "r²SCAN-D4": 5.81, "B2GP-PLYP-D3(BJ)": 5.98, "CCSD(T)": 5.86}, "agreement": "They agree on its sign, and span 0.54 eV (10% of ωB97M-V's).", "of_which_eV": {"zero-point": -0.1, "spin–orbit": -0.05}, "dissociation_energy_of_NbOBr2⁻_into_these_in_ωB97M-V_eV": 7.92}, {"dissociative attachment": "e⁻ + NbOBr2 → NbBr2 + O⁻", "eV": {"ωB97M-V": 5.77, "PBE0-D3(BJ)": 5.76, "r²SCAN-D4": 5.98, "B2GP-PLYP-D3(BJ)": 6.17, "CCSD(T)": 6.08}, "agreement": "They agree on its sign, and span 0.41 eV (7% of ωB97M-V's).", "of_which_eV": {"zero-point": -0.09, "spin–orbit": 0.0}, "dissociation_energy_of_NbOBr2⁻_into_these_in_ωB97M-V_eV": 8.11}, {"ion pair": "e⁻ + NbOBr2 → NbBr2⁺ + O⁻ + e⁻", "eV": {"ωB97M-V": 13.69, "PBE0-D3(BJ)": 13.64, "r²SCAN-D4": 13.79, "B2GP-PLYP-D3(BJ)": 14.0, "CCSD(T)": 14.05}, "agreement": "They agree on its sign, and span 0.41 eV (3% of ωB97M-V's).", "of_which_eV": {"zero-point": -0.08, "spin–orbit": -0.01}}]}, {"parts": [{"species": "NbOBr", "name": "bromooxoniobium", "spins": {"NbOBr": "triplet", "NbOBr⁺": "doublet", "NbOBr⁻": "quartet"}, "in_ωB97M-V_eV": {"adiabatic ionisation energy": 7.84, "adiabatic electron affinity": 1.69}}, {"species": "Br", "name": "bromine atom", "spins": {"Br": "doublet", "Br⁺": "triplet", "Br⁻": "singlet"}, "in_ωB97M-V_eV": {"adiabatic ionisation energy": 11.71, "adiabatic electron affinity": 3.23}}], "thresholds": [{"bond dissociation energy at 0 K": "NbOBr2 → NbOBr + Br", "eV": {"ωB97M-V": 4.05, "PBE0-D3(BJ)": 4.13, "r²SCAN-D4": 4.27, "B2GP-PLYP-D3(BJ)": 4.28, "CCSD(T)": 4.23}, "agreement": "They agree on its sign, and span 0.23 eV (6% of ωB97M-V's).", "of_which_eV": {"zero-point": -0.03, "spin–orbit": -0.15}}, {"dissociative ionisation": "e⁻ + NbOBr2 → NbOBr⁺ + Br + 2 e⁻", "eV": {"ωB97M-V": 11.89, "PBE0-D3(BJ)": 11.97, "r²SCAN-D4": 12.06, "B2GP-PLYP-D3(BJ)": 11.97, "CCSD(T)": 11.99}, "agreement": "They agree on its sign, and span 0.17 eV (1% of ωB97M-V's).", "of_which_eV": {"zero-point": -0.02, "spin–orbit": -0.15}, "dissociation_energy_of_NbOBr2⁺_into_these_in_ωB97M-V_eV": 3.3}, {"dissociative ionisation": "e⁻ + NbOBr2 → NbOBr + Br⁺ + 2 e⁻", "eV": {"ωB97M-V": 15.76, "PBE0-D3(BJ)": 15.88, "r²SCAN-D4": 16.08, "B2GP-PLYP-D3(BJ)": 15.95, "CCSD(T)": 15.91}, "agreement": "They agree on its sign, and span 0.32 eV (2% of ωB97M-V's).", "of_which_eV": {"zero-point": -0.03, "spin–orbit": -0.2}, "dissociation_energy_of_NbOBr2⁺_into_these_in_ωB97M-V_eV": 7.17}, {"dissociative attachment": "e⁻ + NbOBr2 → NbOBr⁻ + Br", "eV": {"ωB97M-V": 2.37, "PBE0-D3(BJ)": 2.4, "r²SCAN-D4": 2.56, "B2GP-PLYP-D3(BJ)": 2.64, "CCSD(T)": 2.45}, "agreement": "They agree on its sign, and span 0.27 eV (11% of ωB97M-V's).", "of_which_eV": {"zero-point": -0.04, "spin–orbit": -0.14}, "dissociation_energy_of_NbOBr2⁻_into_these_in_ωB97M-V_eV": 4.71}, {"dissociative attachment": "e⁻ + NbOBr2 → NbOBr + Br⁻", "eV": {"ωB97M-V": 0.82, "PBE0-D3(BJ)": 0.87, "r²SCAN-D4": 0.94, "B2GP-PLYP-D3(BJ)": 1.05, "CCSD(T)": 0.97}, "agreement": "They agree on its sign, and span 0.23 eV (28% of ωB97M-V's).", "of_which_eV": {"zero-point": -0.03, "spin–orbit": 0.01}, "dissociation_energy_of_NbOBr2⁻_into_these_in_ωB97M-V_eV": 3.16}, {"ion pair": "e⁻ + NbOBr2 → NbOBr⁺ + Br⁻ + e⁻", "eV": {"ωB97M-V": 8.66, "PBE0-D3(BJ)": 8.71, "r²SCAN-D4": 8.73, "B2GP-PLYP-D3(BJ)": 8.74, "CCSD(T)": 8.73}, "agreement": "They agree on its sign, and span 0.08 eV (1% of ωB97M-V's).", "of_which_eV": {"zero-point": -0.02, "spin–orbit": 0.0}}]}], "notes": ["In ωB97M-V the lowest dissociative ionisation here is e⁻ + NbOBr2 → NbOBr⁺ + Br + 2 e⁻, at 11.89 eV. It's the lowest in the other methods too.", "In ωB97M-V the lowest dissociative attachment here is e⁻ + NbOBr2 → NbOBr + Br⁻, at 0.82 eV. It's the lowest in the other methods too."]}, "structures": [{"species": "NbOBr2", "spin": "doublet", "⟨S²⟩_in_ωB97M-V": 0.75, "in_ωB97X-D3(BJ)": {"parts": [{"part": "Nb", "count": 1, "Hirshfeld_charge_e": 0.73, "Hirshfeld_spin": 0.98}, {"part": "O", "count": 1, "distances_Å": {"Nb–O": 1.672}, "Hirshfeld_charge_e": -0.36, "Hirshfeld_spin": -0.01}, {"part": "Br", "count": 2, "distances_Å": {"Nb–Br": 2.44}, "Hirshfeld_charge_e": -0.18, "Hirshfeld_spin": 0.02}], "angles_degrees": {"Br–Nb–Br": [129], "Br–Nb–O": [116]}, "zero_point_energy_eV": 0.124, "harmonic_wavenumbers_cm⁻¹": "31 70 191 260 370 1076", "atoms_Å": "Nb 0.000 0.000 0.000; O -1.101 -0.718 -1.033; Br 2.317 -0.720 -0.260; Br -0.923 1.636 1.557"}}, {"species": "NbOBr2⁺", "spin": "singlet", "spins_relaxed": ["singlet", "triplet"], "starts_relaxed": {"by the learned potential": 24, "by DFT": 9}, "in_ωB97X-D3(BJ)": {"parts": [{"part": "Nb", "count": 1, "Hirshfeld_charge_e": 1.11}, {"part": "O", "count": 1, "distances_Å": {"Nb–O": 1.646}, "Hirshfeld_charge_e": -0.24}, {"part": "Br", "count": 2, "distances_Å": {"Nb–Br": 2.348}, "Hirshfeld_charge_e": 0.06}], "angles_degrees": {"Br–Nb–Br": [110], "Br–Nb–O": [107]}, "zero_point_energy_eV": 0.145, "harmonic_wavenumbers_cm⁻¹": "80 175 220 342 395 1129", "atoms_Å": "Nb 0.000 0.000 0.000; O -0.650 0.274 -1.487; Br 2.324 -0.151 -0.297; Br -0.507 1.881 1.311"}}, {"species": "NbOBr2⁻", "spin": "triplet", "⟨S²⟩_in_ωB97M-V": 2.01, "spins_relaxed": ["singlet", "triplet"], "electronic_energies_of_other_low_spins_over_this_one_eV": {"singlet": {"ωB97M-V": 0.17, "PBE0-D3(BJ)": 0.22, "r²SCAN-D4": 0.12, "B2GP-PLYP-D3(BJ)": 0.17, "note": "This is a mixture of spins (⟨S²⟩ is 0.73 in ωB97M-V), so the pure singlet's gap may differ much."}}, "starts_relaxed": {"by the learned potential": 40, "by DFT": 16}, "in_ωB97X-D3(BJ)": {"parts": [{"part": "Nb", "count": 1, "Hirshfeld_charge_e": 0.34, "Hirshfeld_spin": 1.87}, {"part": "O", "count": 1, "distances_Å": {"Nb–O": 1.707}, "Hirshfeld_charge_e": -0.5, "Hirshfeld_spin": -0.02}, {"part": "Br", "count": 2, "distances_Å": {"Nb–Br": 2.571}, "Hirshfeld_charge_e": -0.42, "Hirshfeld_spin": 0.08}], "angles_degrees": {"Br–Nb–Br": [122], "Br–Nb–O": [119]}, "zero_point_energy_eV": 0.111, "harmonic_wavenumbers_cm⁻¹": "59 99 154 209 282 992", "atoms_Å": "Nb 0.000 0.000 0.000; O -1.109 -0.643 -1.128; Br 2.459 -0.741 -0.110; Br -0.839 1.678 1.758"}}], "notes_on_the_results": {"doubts": ["ωB97M-V is 0.36 eV from CCSD(T) for e⁻ + NbOBr2 → NbBr2⁺ + O⁻ + e⁻, so the main value is unsure.", "CCSD(T) is unsure, since its triples move it by 0.74 eV for e⁻ + NbOBr2 → NbBr2⁻ + O (and over 0.6 eV for 2 more thresholds).", "The triplet of NbBr2⁻ lies too close to its quintet to be sure of its spin."]}, "run_times": ["ωB97X-D3(BJ) relaxations of a neutral species, with its vibrations, and its single points in four functionals and with spin–orbit coupling, and its ions at that structure, its Hartree–Fock orbitals and its dipole in small fields, in PySCF, 5 runs (1 to 4 atoms): 18 to 1,155 s each on 4 vCPUs (AMD EPYC).", "CCSD(T) in a quadruple-zeta basis, in PySCF, 6 runs (4 atoms): 96 to 550 s each on 16 vCPUs (AMD EPYC, Intel Xeon).", "search over the ions' shapes, conformers and spins, with the learned potential OrbMol-v2, 3 runs (3 to 4 atoms): 17 to 24 s each on 4 vCPUs (AMD EPYC).", "ωB97X-D3(BJ) relaxations of a cation, with its vibrations, and its single points in four functionals and with spin–orbit coupling, in PySCF, 5 runs (1 to 4 atoms): 7 to 1,066 s each on 4 vCPUs (AMD EPYC).", "ωB97X-D3(BJ) relaxations of an anion, with its vibrations, and its single points in four functionals and with spin–orbit coupling, in PySCF, 5 runs (1 to 4 atoms): 10 to 2,216 s each on 4 vCPUs (AMD EPYC).", "CCSD(T) in a quadruple-zeta basis, in PySCF, 9 runs (3 atoms): 111 to 437 s each on 8 vCPUs (AMD EPYC, Intel Xeon).", "CCSD(T) in a quadruple-zeta basis, in PySCF, 6 runs (1 atoms): 5 to 16 s each on 4 vCPUs (AMD EPYC).", "search over shapes, conformers and spins, with the learned potential OrbMol-v2 (3 atoms): 23 s on 4 vCPUs (AMD EPYC)."]}